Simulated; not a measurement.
{"formula": "NaSbO2", "space_group": "C2/c", "property": "spin–orbit splittings at the band edges", "method": {"name": "r²SCAN with spin–orbit coupling", "program": "dft", "known_error": "In our tests on 11 semiconductors with no atom heavier than tellurium, r²SCAN's split-off energies were typically 5% under the measured ones (in Carrier and Wei, arXiv:cond-mat/0403409), while its gaps are usually too narrow, and its spin splittings have had only one test against measurement (Sakano et al., arXiv:1205.3005)."}, "notes": ["The bands, and so the gap, were made self-consistent with spin–orbit coupling, with no atom moved.", "The crystal has an inversion, which with time reversal keeps every level twofold, so no band's spins are split.", "Coordinates of k are in the reciprocal axes of the conventional cell.", "The remaining notes are on the crystal's structure and ground state.", "The gap in r²SCAN is typically 20 to 30% too narrow, by our tests."], "caution": "The crystal's structure or ground state is in some doubt; see the notes after the results.", "structure": {"cell": {"a": 7.509, "b": 7.605, "c": 5.545, "beta": 128.62}, "sites": [["Na", "4e", 0, 0.1189, 0.25], ["Sb", "4e", 0, 0.6105, 0.25], ["O", "8f", 0.2003, 0.4445, 0.2457]], "relaxed_in": "r²SCAN", "starting_structure": "a calculated one from the Open Quantum Materials Database"}, "values": {"r²SCAN_gap_without_the_coupling_eV": 1.79, "r²SCAN_gap_with_the_coupling_eV": 1.79, "valence_top_at": "near k = (0, 0.79, 0)", "conduction_bottom_at": "zone-boundary point k = (0, 1, 0)", "valence_spin_splitting_meV": 0, "valence_spin_splitting_coefficient_α_eV_Å": 0, "conduction_spin_splitting_meV": 0, "conduction_spin_splitting_coefficient_α_eV_Å": 0}, "ground_state": {"method": "r²SCAN", "program": "dft", "energy_above_hull_meV_per_atom": 13, "magnetic_order": "none"}, "notes_on_the_results": {"notes": ["Without the coupling, neither edge is a threefold level that lies clear of the other bands, so no split-off energy is given.", "The remaining notes are on the crystal's structure and ground state.", "Learned potentials relaxed some other structures of this formula and put them higher, and DFT didn't calculate them, so one may still be lower."]}, "run_times": {"this_property": ["r²SCAN+SOC single point with band energies (8 atoms, 75 k-points, with a search for the band edges over many further k-points): 6 s on 16 vCPUs (Intel Xeon)."]}}